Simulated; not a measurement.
{"material": "amorphous Si₆₀Mg₄₀ oxide", "family": "silicate glasses and oxynitrides", "design": {"base": "Si", "second": "Mg", "second_percent": 40, "third": null, "third_percent": 0, "fourth": null, "fourth_percent": 0, "nitrogen": 0}, "nominal_atomic_percent": {"Mg": 15.38, "O": 61.54, "Si": 23.08}, "method": "One cell of this glass, which learned potentials quenched from the melt and DFT then relaxed. One cell's values scatter about the glass's. Springs kept the hot anions from pairing. So fast a quench leaves more disorder than a real glass has, and the composition may really crystallise or unmix. VASP then calculated the cells in r²SCAN+rVV10 at one k-point, without spin. A cell counts as relaxed if no force is over 0.15 eV/Å. A learned potential proposes how the ions follow a strain or a field, and directions in which it slides are pinned. That can leave one cell's modulus a fifth too high. The moduli are Voigt's averages, an upper bound. Neighbours are counted within 1.32 times the cation's usual distance to its three nearest anions, and their means are over the cations. The mean bond length averages each kind of bond's median. The formation energy is from the elements' crystals and molecules, whose runs had their own cutoff and k-meshes, with no correction. The electrons' responses are plain r²SCAN's. The spectrum is of independent electrons on a finer mesh, with the empty bands raised by HSE06's shift. Tauc's line is fitted where α is 30,000 to 200,000 per cm, and no gap is given where it ends well below the cells' lowest transitions. The index is at 633 nm, from ε∞ in a finite field, with that spectrum's dispersion.", "check_against_measurements": {"summary": "Against measurements on dense films and bulk glasses of oxides and oxynitrides, this method's mean error, and its root-mean-square error in a change, were: density 1% low and 5% (45 cases); Young's modulus 18% low and 21% (29 cases); index 1% high and 3% (34 cases); dielectric constant κ 3% low and 37% (76 cases); Tauc gap 13% low and 23% (31 cases, and 1 with no value). Over amorphous materials of all sorts, they were 1% high and 2% for 50 bond lengths, and 1% high and 13% for 53 coordination numbers. No formation energy or thermal conductivity was compared.", "properties": {"density": {"bar": "met", "least_change_taken_as_resolved": "12%"}, "Young's modulus": {"bar": "missed, with an error in a change of 21% (23% among films), against a bar of 11% and 64% for predicting no change", "least_change_taken_as_resolved": "26%"}, "refractive index": {"bar": "missed, with an error in a change of 4.1% among films, against a bar of 3.5% and 19% for predicting no change", "least_change_taken_as_resolved": "7%"}, "dielectric constant κ": {"bar": "missed, with an error in a change of 37% (45% among films), against a bar of 15% and 90% for predicting no change", "least_change_taken_as_resolved": "57%"}, "Tauc gap": {"bar": "missed, with an error in a change of 23%, against a bar of 9% and 39% for predicting no change", "least_change_taken_as_resolved": "26%"}, "mean bond length": {"bar": "missed, with an error in a change of 2.7% among films, against a bar of 2% and 22% for predicting no change", "least_change_taken_as_resolved": "4%"}, "mean coordination number": {"bar": "missed, with an error in a change of 13% (15% among films), against a bar of 10% and 69% for predicting no change", "least_change_taken_as_resolved": "17%"}}}, "atoms_in_the_cell": {"Mg": 16, "O": 62, "Si": 23}, "density_g_per_cm3": 2.721, "youngs_modulus_gpa": 91.99, "mean_coordination": 4.359, "mean_bond_length_angstrom": 1.812, "formation_energy_ev_per_atom": -2.99, "static_dielectric_constant": 6.405, "refractive_index": 1.576, "tauc_gap_ev": 5.912, "bulk_modulus_gpa": 67.344, "shear_modulus_gpa": 36.15, "electronic_dielectric_constant": 2.453, "hse06_gap_between_levels_at_gamma_ev": 5.653, "failures": [], "structure_from_the_learned_potential": {"cubic_cell_side_angstrom": 10.751, "positions_angstrom": {"Mg": [[4.39, 3.06, 0.508], [10.693, 5.51, 4.859], [7.63, 6.921, 8.586], [9.697, 0.998, 4.892], [5.48, 3.561, 3.997], [3.677, 1.606, 2.887], [10.0, 2.06, 7.806], [1.307, 6.949, 1.728], [6.53, 7.28, 3.198], [4.201, 5.625, 1.787], [2.084, 3.857, 7.801], [0.01, 8.11, 9.543], [7.389, 2.657, 9.834], [7.797, 5.504, 5.814], [9.908, 4.644, 10.607], [3.949, 9.032, 2.658]], "O": [[5.341, 2.428, 2.258], [1.325, 2.053, 7.654], [7.317, 7.256, 4.983], [0.208, 8.336, 0.69], [10.304, 9.533, 2.993], [0.957, 9.225, 5.164], [9.692, 5.739, 6.591], [6.86, 8.246, 7.45], [7.958, 4.553, 10.362], [8.671, 1.239, 9.212], [10.389, 1.85, 3.325], [7.66, 5.786, 1.967], [3.937, 6.15, 8.38], [9.613, 4.06, 1.873], [3.245, 7.112, 1.034], [9.299, 10.357, 0.618], [6.615, 3.96, 5.574], [2.306, 7.895, 9.424], [3.063, 4.156, 1.481], [7.132, 0.599, 3.121], [3.907, 1.385, 7.969], [2.382, 10.398, 7.025], [4.634, 7.812, 3.999], [3.431, 3.088, 4.188], [6.492, 2.234, 7.597], [10.246, 4.002, 8.616], [7.455, 3.254, 3.032], [10.207, 0.354, 6.776], [0.36, 8.75, 7.604], [5.515, 5.047, 0.529], [6.565, 9.763, 5.166], [0.967, 4.108, 3.405], [2.907, 5.713, 3.916], [5.977, 1.6, 5.134], [8.907, 5.056, 4.218], [4.363, 3.848, 7.519], [5.37, 5.492, 3.431], [4.603, 5.913, 5.946], [9.644, 6.531, 9.093], [7.157, 7.105, 10.518], [7.058, 9.807, 10.256], [7.527, 1.768, 0.758], [4.553, 10.722, 3.58], [2.029, 0.321, 9.531], [8.889, 9.044, 6.118], [3.254, 1.42, 0.995], [0.288, 7.017, 3.641], [4.923, 8.278, 10.0], [5.432, 2.665, 9.745], [2.571, 7.769, 6.772], [9.239, 9.523, 8.882], [8.595, 2.182, 6.038], [0.9, 5.421, 0.446], [1.009, 0.093, 1.192], [3.24, 9.631, 0.584], [1.62, 4.44, 5.823], [2.491, 3.695, 9.749], [5.962, 8.465, 1.694], [1.265, 5.87, 8.088], [6.563, 5.509, 7.755], [2.045, 8.658, 2.839], [0.821, 2.898, 0.996]], "Si": [[5.018, 5.371, 7.404], [1.859, 4.083, 0.407], [4.344, 6.323, 4.429], [3.438, 8.183, 10.617], [6.003, 0.203, 4.254], [7.002, 5.551, 0.427], [5.009, 2.509, 8.233], [7.026, 2.494, 6.071], [9.75, 9.686, 7.307], [1.634, 9.074, 6.593], [2.549, 6.89, 8.131], [0.715, 8.567, 3.705], [2.362, 0.908, 8.048], [2.304, 4.218, 4.384], [8.488, 10.584, 9.996], [2.371, 0.274, 0.361], [6.903, 1.928, 2.169], [0.091, 3.073, 2.448], [8.39, 4.559, 2.829], [6.286, 8.516, 0.121], [7.311, 8.541, 5.97], [10.352, 5.513, 8.025], [10.579, 9.759, 1.39]]}}, "structure_relaxed_by_dft": {"cubic_cell_side_angstrom": 10.735, "positions_angstrom": {"Mg": [[4.391, 3.072, 0.502], [10.673, 5.505, 4.858], [7.641, 6.911, 8.575], [9.713, 0.986, 4.894], [5.475, 3.555, 3.985], [3.66, 1.613, 2.874], [10.006, 2.061, 7.803], [1.299, 6.934, 1.73], [6.512, 7.27, 3.2], [4.189, 5.621, 1.79], [2.104, 3.852, 7.777], [0.014, 8.096, 9.543], [7.4, 2.667, 9.811], [7.791, 5.501, 5.804], [9.897, 4.644, 10.591], [3.94, 9.022, 2.657]], "O": [[5.332, 2.423, 2.244], [1.345, 2.058, 7.632], [7.303, 7.248, 4.981], [0.208, 8.33, 0.699], [10.291, 9.534, 3.004], [0.952, 9.217, 5.162], [9.674, 5.734, 6.587], [6.853, 8.235, 7.455], [7.952, 4.554, 10.346], [8.666, 1.243, 9.192], [10.371, 1.838, 3.311], [7.641, 5.779, 1.969], [3.932, 6.125, 8.371], [9.6, 4.058, 1.863], [3.231, 7.097, 1.032], [9.277, 10.351, 0.631], [6.609, 3.963, 5.562], [2.296, 7.883, 9.403], [3.054, 4.151, 1.484], [7.106, 0.582, 3.098], [3.921, 1.358, 7.982], [2.39, 10.369, 7.018], [4.622, 7.811, 4.003], [3.437, 3.092, 4.181], [6.493, 2.217, 7.573], [10.221, 3.986, 8.611], [7.443, 3.243, 3.022], [10.212, 0.356, 6.783], [0.353, 8.727, 7.599], [5.5, 5.046, 0.532], [6.538, 9.752, 5.163], [0.963, 4.097, 3.4], [2.892, 5.714, 3.913], [5.971, 1.607, 5.106], [8.895, 5.047, 4.215], [4.367, 3.827, 7.5], [5.357, 5.486, 3.429], [4.598, 5.895, 5.941], [9.637, 6.518, 9.093], [7.143, 7.099, 10.5], [7.034, 9.805, 10.249], [7.531, 1.764, 0.744], [4.526, 10.712, 3.571], [2.002, 0.313, 9.514], [8.866, 9.053, 6.11], [3.256, 1.428, 0.976], [0.274, 7.005, 3.638], [4.906, 8.267, 9.972], [5.448, 2.672, 9.734], [2.561, 7.737, 6.752], [9.222, 9.506, 8.886], [8.595, 2.175, 6.008], [0.901, 5.421, 0.433], [1.007, 0.106, 1.203], [3.223, 9.615, 0.585], [1.614, 4.435, 5.821], [2.505, 3.695, 9.724], [5.925, 8.441, 1.688], [1.264, 5.844, 8.077], [6.568, 5.494, 7.755], [2.041, 8.642, 2.838], [0.817, 2.896, 0.976]], "Si": [[5.021, 5.353, 7.396], [1.86, 4.082, 0.396], [4.331, 6.32, 4.431], [3.424, 8.169, 10.598], [5.98, 0.201, 4.241], [6.99, 5.549, 0.428], [5.017, 2.493, 8.225], [7.027, 2.491, 6.048], [9.73, 9.676, 7.311], [1.63, 9.051, 6.588], [2.544, 6.868, 8.119], [0.71, 8.554, 3.705], [2.367, 0.899, 8.036], [2.299, 4.214, 4.379], [8.467, 10.581, 9.991], [2.363, 0.278, 0.358], [6.894, 1.918, 2.154], [0.092, 3.064, 2.434], [8.378, 4.55, 2.825], [6.266, 8.506, 0.115], [7.291, 8.536, 5.967], [10.337, 5.497, 8.02], [10.56, 9.756, 1.397]]}}, "run_times": ["melt and quench on the learned potential PET-MAD-S 1.6 (with VASP's single points, to correct its pressure), 4 runs (99 atoms): 5,955 to 6,135 s each on 4 vCPUs (AMD EPYC).", "r²SCAN+rVV10 relaxation in VASP, 6 runs (99 to 101 atoms): 175 to 725 s each on 16 vCPUs (AMD EPYC, Intel Xeon).", "r²SCAN response to a field in VASP, 4 runs (99 to 101 atoms): 761 to 1,679 s each on 16 vCPUs (AMD EPYC).", "r²SCAN+rVV10 force constants in VASP, 4 runs (99 to 101 atoms): 388 to 607 s each on 16 vCPUs (AMD EPYC, Intel Xeon).", "r²SCAN+rVV10 elastic constants in VASP, 6 runs (99 to 101 atoms): 575 to 927 s each on 16 vCPUs (AMD EPYC, Intel Xeon).", "HSE06 levels in VASP, 4 runs (99 to 101 atoms): 75 to 143 s each on 16 vCPUs (AMD EPYC, Intel Xeon).", "r²SCAN optical spectrum in VASP, 4 runs (99 to 101 atoms): 360 to 590 s each on 16 vCPUs (AMD EPYC, Intel Xeon).", "melt and quench on the learned potential PET-MAD-S 1.6, 2 runs (101 atoms): 4,524 to 4,582 s each on 4 vCPUs (AMD EPYC)."]}